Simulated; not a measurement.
{"formula": "NaBa3Ir2O9", "space_group": "P6_3/mmc", "property": "Bader charges", "method": {"name": "r²SCAN, with Bader's analysis of the density", "program": "our DFT code", "known_error": "In our tests on over 100 crystals, our DFT code's and VASP's mean charges of an element differed by 0.01 e in the median, and by about 0.3 e at most, in perchlorates, where our DFT code's match a calculation with all the electrons."}, "notes": ["Sites are numbered by element in the order of the structure's list, and are given only where an element's atoms differ by 0.05 e or more.", "A Bader charge is not an oxidation state: in a salt it's usually smaller, and in an alloy it also counts how the atoms share the space.", "Our own script averages the atoms' charges, and gives any maximum of the density on a bond between two like atoms of a non-metal or metalloid to those atoms.", "The values leave out spin–orbit coupling.", "The remaining notes are on the crystal's structure and ground state.", "The ground state's two gaps alone don't show whether spin–orbit coupling has inverted the bands.", "With spin–orbit coupling a gap in r²SCAN is usually too narrow, unless the bands are inverted, so it needn't be nearer the real one than the gap without.", "The magnetic orders were compared without spin–orbit coupling, which is strong on Ir, and can change which is lowest.", "r²SCAN can choose the wrong magnetic order, or give one to a crystal that really has none."], "caution": "The crystal's structure or ground state is in some doubt; see the notes after the results.", "values": {"mean_charges_e": {"Na": 0.88, "Ba": 1.63, "Ir": 2.05, "O": -1.1}, "charges_of_unlike_sites_e": {"O1": -1.13, "O2": -1.08}, "mean_basin_volumes_Å3": {"Na": 6.9, "Ba": 23.1, "Ir": 10.6, "O": 13.3}}, "structure": {"cell": {"a": 5.9, "c": 14.389}, "sites": [["Na", "2a", 0, 0, 0], ["Ba", "2b", 0, 0, 0.25], ["Ba", "4f", "1/3", "2/3", 0.0888], ["Ir", "4f", "1/3", "2/3", 0.6594], ["O", "6h", 0.5111, 0.0222, 0.25], ["O", "12k", 0.1784, 0.3568, 0.5894]], "relaxed_in": "r²SCAN", "starting_structure": "a measured one from the Crystallography Open Database"}, "ground_state": {"method": "r²SCAN", "program": "our DFT code", "energy_above_hull_meV_per_atom": 0, "magnetic_order": "antiferromagnetic", "kind_of_order_is_decided_in_this_method": false}, "notes_on_the_results": {"notes": ["The remaining notes are on the crystal's structure and ground state.", "The magnetic order is undecided, since the states that were compared may fill their orbitals differently.", "Against the structure on which the magnetic orders were first compared, the lowest one's relaxation shifts atoms by up to 0.06 Å.", "Without a U, the gap in r²SCAN of a compound with moments on an open d shell can be several times too narrow."]}, "run_times": {"this_property": ["Our DFT code, r²SCAN single point with Bader charges (30 atoms, 147 k-points, spin-polarised): 44 s on 16 vCPUs (AMD EPYC)."]}}